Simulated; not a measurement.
{"formula": "ZrPdSn", "space_group": "F-43m", "property": "piezoelectric response", "method": {"name": "r²SCAN, from the Berry phases and stresses of strained cells, the Born charges and the vibrations at Γ, at 0 K", "program": "dft", "known_error": "In our tests of r²SCAN on three crystals like wurtzite, d₃₃ was 2 to 20% from the measured one, and a soft crystal's coefficients, or those whose electrons' and atoms' parts largely cancel, can be much further off."}, "notes": ["The coefficients are the independent ones of one domain, in Voigt's notation, with x along a and y in the plane of a and b. e is for a held strain, and d for a free crystal. Both change sign in the inverted crystal.", "The values leave out spin–orbit coupling.", "The remaining notes are on the crystal's structure and ground state.", "In an intermetallic compound, boride, carbide or silicide of a transition metal, the gap in r²SCAN can be too wide as well as too narrow."], "caution": "The crystal's structure or ground state is in some doubt; see the notes after the results.", "structure": {"cell": {"a": 6.357}, "sites": [["Zr", "4a", 0, 0, 0], ["Pd", "4c", 0.25, 0.25, 0.25], ["Sn", "4b", 0.5, 0.5, 0.5]], "relaxed_in": "r²SCAN", "starting_structure": "a calculated one from the Materials Project"}, "values": {"largest_longitudinal_e_C_per_m2": 0.12, "largest_longitudinal_d_pC_per_N": 0.9, "largest_shear_d_pC_per_N": 1.6, "size_of_hydrostatic_d_pC_per_N": 0.0, "largest_longitudinal_g_mV_m_per_N": 4.6, "largest_thickness_coupling_k2_percent": 0.0, "largest_shear_thickness_coupling_k2_percent": 0.1, "largest_clamped_film_e31f_C_per_m2": 0.11, "largest_harvesting_figure_GPa": 0.07, "e_C_per_m2": {"e14": 0.11}, "d_pC_per_N": {"d14": 1.6}, "elastic_constants_GPa": {"C11": 199, "C12": 94.5, "C44": 69.2}}, "ground_state": {"method": "r²SCAN", "program": "dft", "energy_above_hull_meV_per_atom": 0, "magnetic_order": "none"}, "notes_on_the_results": {"notes": ["The longitudinal e is largest in size along [111], at +0.12 C/m². Of that, +0.02 comes from the electrons with the atoms held, and +0.10 from the atoms' shifts, to which the vibration at 195 cm⁻¹ (50% Zr and 50% Pd, by kinetic energy) gives +0.24.", "A plate's most nearly longitudinal thickness vibration has a coupling k² of under 0.1%, however the plate is cut. A shear thickness vibration's k² is up to 0.1%, with the normal along [110]. Its motion is along (x, y, z) = (0.00, 0.00, 1.00), with an e of 0.11 C/m² in size and a stiffness at zero field of 69.2 GPa. The static permittivity along that normal is 22.3.", "In a film that its substrate holds in the plane, the transverse coefficient e₃₁,f, which is the charge on its faces for a stretch in the plane, is up to 0.11 C/m² in size, with the film's normal along (x, y, z) = (0.49, 0.49, 0.72). With that normal, e₃₁,f is −0.11 C/m² for a stretch along (x, y, z) = (0.71, −0.71, 0.00), against −0.08 for one across that. Of the −0.11, −0.02 comes from the electrons with the atoms held, and −0.09 from the atoms' shifts, to which the vibration at 195 cm⁻¹ (50% Zr and 50% Pd, by kinetic energy) gives −0.22. The harvesting figure e₃₁,f²/ε is up to 0.07 GPa, with the normal along (x, y, z) = (0.49, 0.49, 0.72), where the film's relative permittivity is 22.3.", "In size, the largest longitudinal d is 0.9 pC/N, along [111]. The largest voltage coefficient g of a plate with electrodes on its faces, which is d over the free crystal's permittivity, both along its normal, is 4.6 mV m/N, along [111]. The largest shear coefficient of any cut is 1.6 pC/N in size, with the field along [001], and the shear in the plane normal to the field. The crystal isn't polar, so an equal pressure on all sides gives no polarisation.", "The remaining notes are on the crystal's structure and ground state.", "Learned potentials relaxed some other structures of this formula and put them higher, and DFT didn't calculate them, so one may still be lower."]}, "run_times": {"this_property": ["r²SCAN DFPT Γ-point phonons, permittivity and Born charges with their ground state (3 atoms, 7×7×7 k-mesh, further k-points of its own for the field's response): 12 s on 4 vCPUs (AMD EPYC 9R45).", "r²SCAN single point with Berry-phase polarisation, 3 runs (3 atoms, 8×8×8 k-mesh): 7 to 12 s each on 4 vCPUs, summing to 29 s.", "Together these used 2.7 vCPU-minutes."]}}